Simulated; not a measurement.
{"formula": "Ca3RuIn3Sn2", "space_group": "P-62m", "property": "magnetic ground state among collinear orders", "method": {"name": "r²SCAN", "program": "dft", "known_error": "On metals with no moment on V to Ni or in an f shell in our tests, it told rightly whether a magnet has a net moment or is an antiferromagnet in 4 of 7, gave moments to 7 of 18 that have no magnetic order, and made weak magnets' moments several times too large. Its competing phases and elements may have used any of our builds. Put on one zero, their energies agreed within 0.13 meV per atom in nine of ten, but about one magnetic run in fifty ended in another state."}, "notes": ["The moments are spins alone, and a site's is that within a sphere whose radius is about 0.4 of its atom's shortest bond.", "The values with spin–orbit coupling rest on a further run, with no atom moved and the spins started along c. All the others leave it out.", "The magnetic orders were compared without spin–orbit coupling, which is strong on Ru, and can change which is lowest."], "caution": "Some of these results are doubtful; see the notes after them.", "values": {"magnetic_order": "antiferromagnetic", "kind_of_order_is_decided_in_this_method": false, "net_moment_μB_per_formula_unit": 0.0, "site_moments_μB": {"Ru": [0.32, -0.32]}, "with_spin_orbit": {"sizes_of_spin_moments_μB": {"Ru": 0.3}}, "without_it_on_the_same_k_points": {"sizes_of_spin_moments_μB": {"Ru": 0.3}}, "list_of_orders": [{"order": "the ground state's order (spins opposed in 2/3 of the Ru–Ru pairs at 7.80 Å)", "energy_meV_per_magnetic_atom": -0.4}, {"order": "parallel spins", "energy_meV_per_magnetic_atom": 0}, {"order": "no moments", "energy_meV_per_magnetic_atom": 16.6}]}, "structure": {"cell": {"a": 7.8, "c": 4.302}, "sites": [["Ca", "3f", 0.3948, 0, 0], ["Ru", "1a", 0, 0, 0], ["In", "3g", 0.7658, 0, 0.5], ["Sn", "2d", "1/3", "2/3", 0.5]], "relaxed_in": "r²SCAN", "starting_structure": "a calculated one from the Alexandria database"}, "ground_state": {"method": "r²SCAN", "program": "dft", "energy_above_hull_meV_per_atom": 98}, "notes_on_the_results": {"notes": ["By their coarse meshes of k-points, the list's energies can be several meV off.", "The magnetic order is undecided, since the lowest states are too close to rank with confidence. One of them has a net moment of 1.0 μB per formula unit, and the values are for another. Spins are parallel out to 4.30 Å, and opposed in 2/3 of the Ru–Ru pairs at 7.80 Å and in none at 8.60 Å. The spins form alternating (100) layers, 6.8 Å apart. DFT often gives a metal weak moments that the real one lacks, so this one's may not be real.", "This is the lowest state found from six collinear starts. The list's distances and energies, per Ru, are from rougher runs with fewer k-points, on the structure relaxed from parallel spins. With the full k-points, and relaxed only where that promised a gain, this state lies 3.1 meV per Ru below parallel spins. Relaxing this order promised next to no gain, so its structure is the one to which the parallel start relaxed."]}}